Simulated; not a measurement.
{"formula": "Sr6PdP", "space_group": "C2/m", "property": "orbital make-up of the electronic states", "method": {"name": "r²SCAN+rVV10, with Löwdin's projections of the states", "program": "our DFT code", "known_error": "In our tests on 61 crystals, our DFT code and VASP agreed within 0.05 eV on a centre and 1 point on a share nine times in ten, but another choice of orbitals often changes a share by 10 to 60% of itself, and typically moves a centre by 0.1 eV, or by 0.3 for an early metal's d and 0.7 for a metal's p."}, "notes": ["Our DFT code projects the states on free atoms' orbitals, made orthogonal by Löwdin's method, and our own script averages over energy, so counts and shares are approximate.", "The remaining notes are on the crystal's structure and ground state.", "r²SCAN+rVV10 can give a metal moments that are too large, or that the real one lacks, and can choose the wrong order."], "caution": "The crystal's structure or ground state is in some doubt; see the notes after the results.", "structure": {"cell": {"a": 7.542, "b": 13.03, "c": 7.502, "beta": 108.66}, "sites": [["Sr", "4i", 0.2497, 0, 0.7427], ["Sr", "8j", 0.2469, 0.3423, 0.7509], ["Pd", "2a", 0, 0, 0], ["P", "2d", 0, 0.5, 0.5]], "relaxed_in": "r²SCAN+rVV10", "starting_structure": "a calculated one from the Alexandria database"}, "values": {"filled_shells": null, "shares_at_the_fermi_level_percent": null}, "ground_state": {"method": "r²SCAN+rVV10", "program": "our DFT code", "energy_above_hull_meV_per_atom": 76, "magnetic_order": "ferromagnetic", "kind_of_order_is_decided_in_this_method": false}, "notes_on_the_results": {"notes": ["A run for this analysis departs from the ground state's: a moment differs by 0.84 μB. So one of the two isn't converged, or they are in different states. For that reason its figures, which follow, don't count as the crystal's values. Filled states per atom, of the shells that this analysis covers, with their centre, and in brackets their mean energies around the 10% and the 90% mark: Pd 4d, 9.8 electrons at −2.95 eV (−3.05 to −2.82); P 3p, 5.0 electrons at −2.23 eV (−2.97 to −0.93). Energies are from the Fermi level, and states are counted down to −12 eV, or −17 for P 3p. A shell may have gaps between its marks, and a little weight in a distant band can pull either one far out.", "A run for this analysis departs from the ground state's: a moment differs by 0.84 μB. So one of the two isn't converged, or they are in different states. For that reason its figures, which follow, don't count as the crystal's values. States at the Fermi level, per eV and per atom of each element: Sr 4d 0.563, Pd 4d 0.024 and P 3p 0.210. So the states there are 70% Sr 4d, 1% Pd 4d, 4% P 3p and 25% in other orbitals. The d shell of Sr is wide enough to take in part of its neighbours' states, so its share can be too high. All the states, of both spins, per eV and atom: 0.599 at the Fermi level. Below it they average 0.717 over 0.3 eV and 0.569 over 1.5 eV, and above it 0.827 and 1.050. Within 1.5 eV of the Fermi level, and averaged over about 0.1 eV, that density is highest (1.65) at +1.10 eV. It is lowest (0.28) at the lower end of that range.", "The remaining notes are on the crystal's structure and ground state.", "The magnetic order is undecided, since no order with opposed spins was tried."]}, "run_times": {"this_property": ["Our DFT code, r²SCAN+rVV10 single point with density of states, 8 runs (8 atoms, 1,210-point k-mesh for the density of states, spin-polarised): from 2.2 min to 6.8 min (both of those: 180 k-points) on 16 vCPUs (AMD EPYC), summing to 42 min.", "Of these, the runs added for the analysis of the shells (methods run: r²SCAN+rVV10) used 6.0 vCPU-hours.", "Of these, the runs added for the analysis of the Fermi level (methods run: r²SCAN+rVV10) used 5.2 vCPU-hours.", "A calculation may also rest on runs that weren't added for it."]}}